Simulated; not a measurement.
{"material": "amorphous N₅₅Si₄₀H₅ at 2.577 g/cm³", "nominal_atomic_percent": {"H": 5.0, "N": 55.0, "Si": 40.0}, "how_its_cells_were_made": "Learned potentials (NEPs) cooled 6 melts of about 104 atoms (starting temperature 4000 K) at 8.8 to 35 K/ps, at the stated density. Of several coolings of each, the amorphous one of lowest energy was annealed by the learned potential PET-MAD. The amorphous ones were 6 from the NEP fitted to PBEsol. VASP, in r²SCAN+rVV10 without spin, then relaxed each glass's atoms at 0 K. Springs hindered gas molecules from forming while it was hot. The density is an input. So fast a quench leaves far more dangling bonds than a real film has, and the composition may really crystallise or unmix.", "cell": "Number 1 of 6. One cell's values scatter about the glass's.", "atoms_in_the_cell": {"H": 5, "N": 57, "Si": 41}, "structure": {"method": "A learned potential's quench, last relaxed in r²SCAN+rVV10 by our DFT code.", "cubic_cell_side_angstrom": 10.8, "positions_angstrom": {"H": [[7.21, 9.11, 4.96], [4.72, 2.89, 9.88], [4.01, 1.04, 8.25], [1.6, 4.49, 3.89], [6.21, 6.21, 8.94]], "N": [[6.9, 3.54, 7.42], [3.04, 1.19, 7.97], [2.02, 7.06, 3.31], [4.98, 10.49, 9.83], [4.21, 7.7, 10.11], [7.36, 0.88, 4.2], [1.47, 4.38, 2.88], [4.46, 7.93, 2.11], [2.34, 9.34, 8.61], [10.5, 6.99, 4.84], [3.66, 3.48, 6.77], [9.41, 9.93, 9.28], [1.92, 8.31, 6.01], [10.66, 9.44, 0.85], [0.6, 9.66, 3.81], [9.16, 8.32, 2.5], [9.4, 0.45, 2.57], [6.15, 3.93, 2.34], [0.36, 3.75, 9.4], [6.91, 7.4, 0.76], [6.63, 9.19, 2.92], [10.34, 1.29, 4.93], [4.56, 5.69, 3.82], [3.75, 2.86, 3.07], [2.06, 5.85, 0.47], [2.88, 5.07, 9.04], [4.21, 8.26, 4.59], [1.73, 3.09, 0.55], [4.72, 8.58, 7.47], [6.58, 9.41, 5.7], [5.42, 2.68, 10.59], [10.63, 6.49, 1.9], [5.65, 4.04, 5.13], [4.75, 0.08, 3.18], [2.54, 1.05, 5.11], [1.06, 5.2, 6.98], [8.02, 0.59, 6.92], [7.63, 8.72, 8.14], [6.57, 6.46, 6.4], [9.28, 7.23, 10.28], [5.44, 1.36, 6.21], [7.29, 1.06, 9.2], [9.55, 2.47, 7.62], [9.78, 1.51, 0.16], [7.0, 0.86, 1.22], [0.99, 0.74, 9.88], [0.6, 10.69, 7.25], [8.72, 2.89, 2.66], [4.89, 5.54, 0.36], [8.08, 6.09, 3.05], [1.02, 2.56, 6.88], [10.52, 7.85, 7.64], [7.68, 4.7, 0.57], [3.78, 6.19, 6.42], [9.33, 5.21, 7.14], [7.2, 5.96, 8.96], [1.82, 1.28, 2.77]], "Si": [[9.23, 8.27, 8.8], [3.5, 6.1, 10.26], [10.75, 3.84, 7.65], [10.39, 10.71, 10.45], [2.64, 2.07, 6.56], [2.81, 5.01, 7.26], [4.96, 4.03, 3.53], [10.55, 6.35, 6.62], [6.04, 0.98, 10.42], [1.06, 8.98, 7.37], [2.14, 2.92, 2.23], [4.95, 9.14, 3.3], [5.22, 5.7, 5.49], [0.45, 2.3, 10.41], [7.81, 4.42, 2.32], [4.11, 9.14, 9.08], [7.99, 10.45, 8.4], [8.65, 1.55, 1.43], [7.49, 7.81, 2.33], [6.74, 0.36, 5.78], [7.59, 5.25, 7.4], [6.41, 8.23, 6.97], [1.41, 5.92, 2.1], [10.21, 9.79, 2.52], [9.64, 6.76, 3.34], [1.04, 0.62, 4.2], [7.87, 2.12, 7.84], [8.97, 1.5, 3.86], [3.46, 1.23, 3.6], [1.11, 8.06, 4.47], [6.53, 0.2, 2.79], [10.07, 7.8, 0.9], [3.72, 7.08, 3.4], [1.81, 0.19, 8.53], [1.69, 4.46, 10.23], [10.57, 1.36, 6.69], [5.2, 7.27, 0.7], [7.83, 6.22, 10.53], [5.93, 4.14, 0.63], [3.63, 7.95, 6.21], [5.44, 3.0, 6.46]]}}, "density": {"method": "It's an input.", "g_per_cm3": 2.58}, "pressure": {"method": "The static pressure at that density, in r²SCAN+rVV10 by our DFT code.", "known_error": "It was within 1.5 GPa of VASP's in 19 films. It depends on the quench, and isn't a prediction of a deposited film's stress.", "caution": "Some of these results are doubtful; see the notes after them.", "gpa": -10.0, "notes_on_the_results": {"caution": ["At this density the quenched network is strongly stretched, so the values below aren't those of a film that is free of stress."]}}, "thermal_conductivity": {"method": "Calculated by the harmonic theory of Allen and Feldman, in r²SCAN+rVV10 without spin, by our plane-wave PAW DFT code. That relaxed the cell's atoms again at its volume, to 0.003 eV/Å, and found its force constants by perturbation theory, at 500 eV and the k-point (¼, ¼, ¼). They were interpolated to 4×4×4 wavevectors. The long-ranged forces of the Born charges are left out in this cell, where the filled and empty levels at that k-point, which may be a defect's, lie within 0.5 eV, and the levels there are smeared by 0.05 eV. A mode's diffusivity sums its couplings to the others by the heat flux, and we gave that sum's delta function a Gaussian's standard deviation of 1.7 meV, which is four spacings of the lower half of the modes. The modes have Bose–Einstein statistics, and the structure is frozen at every temperature. Anharmonicity, the long free paths of sound waves, any electrons' heat and a film's interfaces are left out.", "known_error": "It failed its check, and can read far too low. For 17 films of silicon nitride, silicon and carbon at room temperature, it gave a median 0.7 of the measured value, and 0.4 to 1.0 for eight in ten. It told them apart no better than one constant does. Hydrogenated silicon came out at a third of the measured value, and a bulk diamond-like carbon at under a tenth. Three carbon films read 0.8 to 1.5 at room temperature, and 0.4 to 0.9 at 100 K.", "cautions": ["Some of these results are doubtful; see the notes after them."], "at_300_k_w_per_m_k": 1.28, "along_x_y_and_z_at_300_k_w_per_m_k": [1.24, 1.43, 1.19], "by_temperature_w_per_m_k": {"100 K": 0.491, "150 K": 0.783, "200 K": 1.01, "250 K": 1.17, "300 K": 1.28, "400 K": 1.43, "500 K": 1.52, "600 K": 1.57}, "notes_on_the_results": {"cautions": ["In this cell, halving or doubling the Gaussian changes the value at 100 K by 23%."]}}, "run_times": ["r²SCAN+rVV10 relaxation, perturbation theory and Allen–Feldman sums in our DFT code (103 atoms): 547 s on 16 vCPUs (AMD EPYC)."]}